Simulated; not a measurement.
{"material": "HfO2 with Sc on 12.5% of the cation sites and Nb on 12.5% of the cation sites, stress-free", "series": ["Fluorite oxides with 4 Sc on cation sites and 4 Nb on cation sites, in a cell of 32 formula units, stress-free: the host changes", "HfO2 with 4 X on cation sites and 4 Nb on cation sites, in a cell of 32 formula units, stress-free: the element X changes", "HfO2 with n Sc on cation sites and n Nb on cation sites, in a cell of 32 formula units, stress-free: the number n changes"], "method": "Plane-wave PAW DFT in our DFT code, with static nuclei, in a neutral periodic cell of 32 formula units, Hf24Sc4Nb4O64. Structures were searched with the learned potential PET-MAD, which also proposed the steps, and relaxed on r²SCAN+rVV10's forces at the k-point (¼, ¼, ¼). Values in r²SCAN, PBEsol and LDA are each relaxed again in that functional, on its own lattice, and HSE06's are single points on the r²SCAN+rVV10 structures. Energies, gaps and charges are taken on four k-points that include Γ, after a search for lower electronic states, which also tries spin in the main method, and in the others if the gap is narrow. A gap is between the last filled and the first empty level there, a defect's included. The smooth cutoff is centred at 570 eV, or 510 eV in HSE06. The cell's edges are free and its angles held. The polar phase's long axis is a, its polar and spacer layers alternate along b, and its polar axis is c. Space groups are those of the pure oxides. The starting state was tested for a plateau by relaxing its atoms further, towards 0.001 eV/Å, and then its cell if they moved, and any fall of over 0.5 meV per formula unit was kept. The reversed states and any minimum on a route weren't tested so. The cations are in one fixed quasi-random arrangement. Coordinations are Hoppe's effective ones, with their weighted bond lengths. The dopants' and vacancies' sites aren't searched again in the reversed state, so it can differ in energy. Uniform reversal is a climbing elastic band on which the rows of anions along c are held in step, as is the ions' net shift along a and b. The atoms are otherwise free. A barrier is its top over the starting state. That top wasn't tested for a second unstable direction, so a lower way may lie beside it. The polarisation is half the charge that a reversal moves along c, by Berry phases. Those phases, and the images' and the reversed state's energies, are at (¼, ¼, ¼). The steepest slope is the field along c at which the band's own path would run downhill throughout. Nothing is relaxed in a field, so it only estimates the intrinsic coercive field. Real films switch by nuclei and moving walls, at lower fields. The free path holds no atoms, and its barrier depends on the cell's size. It was searched with PET-MAD, on which its way between the saddles rests. The other methods have only the saddle that is highest in the main one.", "known_errors": ["The checks against measurements give mean differences, for r²SCAN+rVV10 unless another method is named. Our marks were set beforehand. A value's is in brackets, and changes between compositions or stresses have to be within 50% of their size, with 80% going the right way.", "The polarisation by the tetragonal route, against spontaneous ones inferred from Y-doped HfO2 films: 12% off on 3 values (mark 20%). This met our marks.", "That polarisation, against √3 times the remanent one of (111) HfO2 films with Ce, Y or Zr: 2.1 times as large on 5 values (mark 20%); the changes are 46% off; 2 of 2 go the right way. This missed our marks. A remanent value counts only the part of a film that is polar and switches.", "The steepest slope of a uniform reversal's energy against its polarisation, on the route where it's least, against the coercive fields along c of (111) HfO2 films with Ce, Y or Zr: 7.7 times as large on 5 values (mark 50%). This missed our marks. Films switch by nuclei and moving walls.", "Barriers have no measured values. Other dopants weren't checked, nor the effects of vacancies or strain.", "VASP's r²SCAN+rVV10 differs by 4% on 22 barriers (of 74 meV per formula unit on average).", "In undoped crystals, on 24 barriers (of 106 meV per formula unit on average), the differences from the RPA are 5% for r²SCAN+rVV10, 7% for r²SCAN, 5% for PBEsol, 9% for LDA and 12% for HSE06.", "The free path is searched twice, the second time harder, and the lower sound one is kept. ", "Our DFT code warns that the Berry phases' mesh is coarse, but 2×2×4 k-points changed 15 polarisations by 0.3% at most.", "Another quasi-random arrangement of the dopants changed 48 uniform barriers by 11% on average, and 37 meV per formula unit at most."], "starting_state": {"r²SCAN+rVV10": {"a_b_c_A": [5.217, 4.993, 5.027], "volume_per_cation_site_A3": 32.74, "by_element": {"Sc": {"coordination": 6.6, "bond_A": 2.151, "bader_charge_e": 2.13}, "Hf": {"coordination": 6.8, "bond_A": 2.127, "bader_charge_e": 2.73}, "Nb": {"coordination": 6.5, "bond_A": 2.04, "bader_charge_e": 2.88}, "O": {"coordination": 3.4, "bond_A": 2.115, "bader_charge_e": -1.34}}, "mean_anion_shifts_from_fluorite_A": {"tetragonal_along_a": 0.357, "polar_along_c": 0.286, "antipolar_along_c": 0.288}}, "gap_eV": {"r²SCAN+rVV10": 3.43, "HSE06": 4.53}}, "uniform_reversal": {"by the tetragonal structure": {"motion": "The threefold oxygens go back through their fluorite sites, and the same layers end polar.", "barrier_meV_per_formula_unit": {"r²SCAN+rVV10": 74.3, "r²SCAN": 70.2, "PBEsol": 71.2, "LDA": 74.5, "HSE06": 65.5}, "polarisation_uC_per_cm2": {"r²SCAN+rVV10": 55.4, "r²SCAN": 52.9, "LDA": 58.5}, "steepest_slope_as_a_field_there_and_back_MV_per_cm": {"r²SCAN+rVV10": [15.0, 16.7], "r²SCAN": [13.5, 15.5], "PBEsol": [14.7, 15.9], "LDA": [16.2, 17.6]}, "reversed_state's_energy_meV_per_formula_unit": {"r²SCAN+rVV10": -0.8, "r²SCAN": -0.6, "PBEsol": -0.7, "LDA": -0.8}, "r²SCAN+rVV10": {"tetragonal_minimum": "yes", "anions'_mean_travel_against_the_cations_A": 0.574, "effective_charge_of_an_anion_over_that_travel_e": -1.97, "images": {"charge_switched_uC_per_cm2": [0.0, 7.1, 14.5, 23.5, 35.2, 40.9, 48.3, 60.9, 74.1, 84.3, 93.8, 102.4, 110.9], "energy_meV_per_formula_unit": [0.0, 9.1, 30.4, 53.7, 63.8, 62.1, 59.0, 65.7, 74.3, 65.3, 39.5, 11.5, -0.8], "largest_force_left_eV_per_A": 0.04}}, "top": {"r²SCAN+rVV10": {"a_b_c_A": [5.202, 5.039, 5.038], "volume_per_cation_site_A3": 33.01, "by_element": {"Sc": {"coordination": 6.1, "bond_A": 2.134, "bader_charge_e": 2.14}, "Hf": {"coordination": 6.4, "bond_A": 2.123, "bader_charge_e": 2.73}, "Nb": {"coordination": 5.0, "bond_A": 1.967, "bader_charge_e": 2.86}, "O": {"coordination": 3.1, "bond_A": 2.101, "bader_charge_e": -1.34}}, "mean_anion_shifts_from_fluorite_A": {"tetragonal_along_a": 0.312, "polar_along_c": -0.093, "antipolar_along_c": -0.085}}, "gap_eV": {"r²SCAN+rVV10": 3.65, "HSE06": 4.76}}}, "with the layers changing roles": {"motion": "The spacer layers turn polar as the polar ones turn into spacers. Halfway is the Pbcn structure, or the tetragonal one where the antipolar shift vanishes.", "barrier_meV_per_formula_unit": {"r²SCAN+rVV10": 74.0, "PBEsol": 73.2, "HSE06": 31.4}, "HSE06_along_the_band": {"about": "The r²SCAN+rVV10 top is image 9, where the start is 0. HSE06 was run on each inner image whose r²SCAN+rVV10 energy over the start is positive and exceeds 80% of HSE06's at that top, and its highest counts as its top. Its own path wasn't relaxed.", "energy_by_image_meV_per_formula_unit": {"2": 20.4, "3": 29.1, "4": 24.0, "5": -5.3, "6": -29.2, "7": -9.8, "8": 14.9, "9": 31.4, "10": 30.9}}, "polarisation_uC_per_cm2": {"r²SCAN+rVV10": 55.0, "r²SCAN": 52.5, "PBEsol": 55.3, "LDA": 58.2}, "steepest_slope_as_a_field_there_and_back_MV_per_cm": {"r²SCAN+rVV10": [14.3, 13.5], "r²SCAN": [17.2, 21.4], "PBEsol": [13.4, 15.7], "LDA": [18.1]}, "reversed_state's_energy_meV_per_formula_unit": {"r²SCAN+rVV10": 2.7, "r²SCAN": 2.8, "PBEsol": 2.8, "LDA": 2.6}, "antipolar_shift_near_halfway_A": {"r²SCAN+rVV10": 0.4, "r²SCAN": 0.4, "PBEsol": 0.4, "LDA": 0.36}, "r²SCAN+rVV10": {"anions'_mean_travel_against_the_cations_A": 0.573, "effective_charge_of_an_anion_over_that_travel_e": -1.96, "images": {"charge_switched_uC_per_cm2": [0.0, 10.5, 21.1, 30.2, 38.0, 47.9, 54.0, 58.4, 64.4, 70.9, 84.9, 99.0, 110.0], "energy_meV_per_formula_unit": [0.0, 13.4, 42.2, 62.9, 69.2, 56.7, 43.3, 54.0, 68.5, 74.1, 55.0, 17.2, 2.7], "largest_force_left_eV_per_A": 0.05}}, "top": {"r²SCAN+rVV10": {"a_b_c_A": [5.478, 4.974, 5.091], "volume_per_cation_site_A3": 34.68, "by_element": {"Sc": {"coordination": 5.9, "bond_A": 2.119, "bader_charge_e": 2.14}, "Hf": {"coordination": 5.8, "bond_A": 2.083, "bader_charge_e": 2.73}, "Nb": {"coordination": 5.4, "bond_A": 1.98, "bader_charge_e": 2.89}, "O": {"coordination": 2.9, "bond_A": 2.071, "bader_charge_e": -1.34}}, "mean_anion_shifts_from_fluorite_A": {"tetragonal_along_a": 0.478, "polar_along_c": -0.097, "antipolar_along_c": 0.306}}, "gap_eV": {"r²SCAN+rVV10": 3.84, "HSE06": 4.94}}}, "across the cation planes": {"motion": "The threefold oxygens go on through a plane of cations, by the Pbcm structure. That moves charge the opposite way to the other two routes.", "barrier_meV_per_formula_unit": {"r²SCAN+rVV10": 147.6, "r²SCAN": 159.0, "PBEsol": 147.7, "LDA": 146.1, "HSE06": 174.1}, "polarisation_uC_per_cm2": {"r²SCAN+rVV10": 67.6, "r²SCAN": 69.4, "PBEsol": 67.5, "LDA": 66.9}, "steepest_slope_as_a_field_there_and_back_MV_per_cm": {"r²SCAN+rVV10": [17.4, 16.8], "r²SCAN": [18.3, 17.6], "PBEsol": [18.2, 17.3], "LDA": [18.5, 17.8]}, "reversed_state's_energy_meV_per_formula_unit": {"r²SCAN+rVV10": 1.3, "r²SCAN": 1.5, "PBEsol": 1.3, "LDA": 1.0}, "r²SCAN+rVV10": {"anions'_mean_travel_against_the_cations_A": 0.683, "effective_charge_of_an_anion_over_that_travel_e": -2.02, "images": {"charge_switched_uC_per_cm2": [0.0, 8.5, 19.5, 33.0, 49.0, 67.9, 85.1, 101.3, 115.2, 126.7, 135.3], "energy_meV_per_formula_unit": [0.0, 9.8, 41.7, 88.9, 130.6, 147.4, 132.2, 91.3, 44.2, 11.3, 1.3], "largest_force_left_eV_per_A": 0.04}}, "top": {"r²SCAN+rVV10": {"a_b_c_A": [5.235, 4.937, 4.96], "volume_per_cation_site_A3": 32.05, "by_element": {"Sc": {"coordination": 5.8, "bond_A": 2.115, "bader_charge_e": 2.12}, "Hf": {"coordination": 6.3, "bond_A": 2.117, "bader_charge_e": 2.72}, "Nb": {"coordination": 5.9, "bond_A": 2.01, "bader_charge_e": 2.86}, "O": {"coordination": 3.1, "bond_A": 2.088, "bader_charge_e": -1.33}}, "mean_anion_shifts_from_fluorite_A": {"tetragonal_along_a": 0.364, "polar_along_c": 0.619, "antipolar_along_c": 0.619}}, "gap_eV": {"r²SCAN+rVV10": 3.49, "HSE06": 4.54}}}}, "easiest_uniform_route": {"r²SCAN+rVV10": "with the layers changing roles or by the tetragonal structure (within 2 meV)", "PBEsol": "by the tetragonal structure or with the layers changing roles (within 2 meV)", "LDA": "by the tetragonal structure", "HSE06": "with the layers changing roles"}, "lowest_free_path_found": {"search": "PET-MAD relaxed 14 paths, towards 3 reversed states. The one that was kept, by its r²SCAN+rVV10 top, began as the route across the cation planes, taken by single rows of oxygen. It has 4 high summits in PET-MAD, of which r²SCAN+rVV10 refined 1.", "barrier_meV_per_formula_unit": {"r²SCAN+rVV10": 51.7, "PBEsol": 51.2, "LDA": 51.4}, "PET-MAD": {"deepest_well_on_the_way_under_both_polar_states_meV_per_formula_unit": 12}, "r²SCAN+rVV10": {"barrier_eV_per_cell": 1.65, "barrier_over_the_lowest_uniform_one": 0.7, "rows_of_oxygen_at_the_top": {"under a fifth of the way": 0, "on their way": 3, "over four fifths of the way": 5}}, "top": {"r²SCAN+rVV10": {"a_b_c_A": [5.206, 4.966, 5.031], "volume_per_cation_site_A3": 32.51, "by_element": {"Sc": {"coordination": 6.6, "bond_A": 2.154, "bader_charge_e": 2.13}, "Hf": {"coordination": 6.7, "bond_A": 2.125, "bader_charge_e": 2.73}, "Nb": {"coordination": 6.3, "bond_A": 2.033, "bader_charge_e": 2.87}, "O": {"coordination": 3.3, "bond_A": 2.11, "bader_charge_e": -1.33}}, "mean_anion_shifts_from_fluorite_A": {"tetragonal_along_a": 0.313, "polar_along_c": 0.836, "antipolar_along_c": 0.832}}, "gap_eV": {"r²SCAN+rVV10": 3.44, "HSE06": 4.54}}}, "changes": {"from": "HfO2, stress-free", "the barrier to uniform reversal by the tetragonal structure, in meV per formula unit": {"r²SCAN+rVV10": -11.3, "r²SCAN": -14.4, "PBEsol": -8.6, "LDA": -4.4, "HSE06": -14.7, "methods_agree_on_the_sign": "yes"}, "the barrier to uniform reversal with the layers changing roles, in meV per formula unit": {"HSE06": -20.6, "methods_agree_on_the_sign": "yes"}, "the barrier to uniform reversal across the cation planes, in meV per formula unit": {"r²SCAN+rVV10": -20.1, "r²SCAN": -23.0, "PBEsol": -22.8, "LDA": -20.1, "HSE06": -26.0, "methods_agree_on_the_sign": "yes"}, "the barrier on the lowest free path found, in meV per formula unit": {"r²SCAN+rVV10": -9.2, "PBEsol": -8.8, "LDA": -8.3, "methods_agree_on_the_sign": "yes"}, "the polarisation that reverses by the tetragonal structure, in μC/cm²": {"r²SCAN+rVV10": 1.5, "r²SCAN": 0.7, "PBEsol": 1.3, "LDA": 1.6, "methods_agree_on_the_sign": "yes"}, "the polarisation that reverses across the cation planes, in μC/cm²": {"r²SCAN+rVV10": -0.6, "r²SCAN": 0.1, "PBEsol": -0.2, "LDA": -0.5, "methods_agree_on_the_sign": "too close to tell"}}, "r²SCAN+rVV10_structure_at_the_top_with_the_layers_changing_roles": {"cell_A": [[10.955, 0.0, 0.0], [0.0, 9.949, 0.0], [0.0, 0.0, 10.182]], "fractional_positions": {"Sc": "0.0186 0.9939 0.0283; 0.4735 0.2529 0.2771; 0.5249 0.4921 0.5256; 0.7727 0.7614 0.0292", "Hf": "0.0245 0.9991 0.5240; 0.9747 0.2498 0.2734; 0.9797 0.2517 0.7784; 0.0236 0.4961 0.0254; 0.0246 0.4987 0.5245; 0.9803 0.7526 0.2664; 0.9742 0.7596 0.7814; 0.2282 0.9994 0.2724; 0.2197 0.9962 0.7784; 0.2732 0.2485 0.0245; 0.2804 0.2535 0.5251; 0.2261 0.4975 0.7752; 0.2667 0.7576 0.0291; 0.2767 0.7545 0.5263; 0.5179 0.9956 0.0274; 0.5277 0.0005 0.5202; 0.4777 0.2534 0.7744; 0.5225 0.4985 0.0260; 0.4821 0.7519 0.2715; 0.7262 0.9997 0.2713; 0.7276 0.9905 0.7862; 0.7717 0.2542 0.0243; 0.7719 0.2506 0.5276; 0.7789 0.7502 0.5226", "Nb": "0.2302 0.4936 0.2776; 0.4745 0.7545 0.7754; 0.7194 0.4995 0.2716; 0.7301 0.4991 0.7692", "O": "0.1718 0.1081 0.1128; 0.0750 0.1058 0.3584; 0.1771 0.1061 0.6109; 0.0720 0.1051 0.8621; 0.0889 0.3780 0.1763; 0.1672 0.3790 0.4163; 0.0913 0.3742 0.6685; 0.1597 0.3736 0.9205; 0.1813 0.5998 0.1177; 0.0771 0.6036 0.3577; 0.1807 0.6046 0.6086; 0.0719 0.6060 0.8619; 0.1041 0.8629 0.1692; 0.1677 0.8802 0.4254; 0.0851 0.8759 0.6718; 0.1488 0.8667 0.9177; 0.4233 0.1474 0.1086; 0.3279 0.1380 0.3661; 0.4289 0.1437 0.6115; 0.3230 0.1431 0.8602; 0.3333 0.3842 0.1711; 0.4092 0.3779 0.4209; 0.3427 0.3760 0.6741; 0.4124 0.3755 0.9227; 0.4267 0.6489 0.1062; 0.3208 0.6386 0.3532; 0.4314 0.6501 0.6192; 0.3212 0.6483 0.8612; 0.3494 0.8835 0.1653; 0.4174 0.8658 0.4233; 0.3356 0.8729 0.6749; 0.4034 0.8750 0.9139; 0.6741 0.1045 0.1059; 0.5795 0.1091 0.3626; 0.6798 0.0976 0.6135; 0.5737 0.1069 0.8642; 0.5901 0.3764 0.1690; 0.6700 0.3819 0.4160; 0.5993 0.3679 0.6709; 0.6657 0.3912 0.9173; 0.6743 0.6068 0.1185; 0.5764 0.6054 0.3599; 0.6815 0.6039 0.6182; 0.5657 0.6102 0.8526; 0.5943 0.8743 0.1703; 0.6662 0.8732 0.4201; 0.5805 0.8699 0.6743; 0.6467 0.8663 0.9187; 0.9196 0.1511 0.1087; 0.8262 0.1407 0.3652; 0.9265 0.1478 0.6118; 0.8186 0.1524 0.8562; 0.8339 0.3851 0.1742; 0.9178 0.3677 0.4257; 0.8396 0.3855 0.6715; 0.9109 0.3759 0.9216; 0.9282 0.6464 0.1052; 0.8237 0.6292 0.3574; 0.9303 0.6450 0.6133; 0.8157 0.6356 0.8568; 0.8480 0.8800 0.1757; 0.9190 0.8628 0.4254; 0.8342 0.8717 0.6699; 0.8934 0.8852 0.9143"}}, "run_times": ["tighter r²SCAN+rVV10 relaxations of the phases in our DFT code, 15 runs (96 atoms): 53 to 91 s each on 8 vCPUs (AMD EPYC, Intel Xeon).", "one route's r²SCAN+rVV10 relaxations and elastic bands in our DFT code, with starts and steps from PET-MAD, 3 runs (96 atoms): 903 to 1,244 s each on 8 vCPUs (AMD EPYC).", "a search for paths with PET-MAD, and its r²SCAN+rVV10 saddles in our DFT code, 2 runs (96 atoms): 1,233 to 1,717 s each on 16 vCPUs (AMD EPYC).", "r²SCAN+rVV10 single points in our DFT code, with a search for lower electronic states and Bader charges (96 atoms): 1,591 s on 16 vCPUs (Intel Xeon).", "the phases, bands and saddle relaxed again in r²SCAN, in our DFT code, with steps from PET-MAD (96 atoms): 1,829 s on 8 vCPUs (AMD EPYC).", "tighter r²SCAN relaxations of the phases in our DFT code (96 atoms): 730 s on 8 vCPUs (Intel Xeon).", "r²SCAN single points in our DFT code, with a search for lower electronic states (96 atoms): 484 s on 16 vCPUs (AMD EPYC).", "the phases, bands and saddle relaxed again in PBEsol, in our DFT code, with steps from PET-MAD (96 atoms): 2,053 s on 8 vCPUs (AMD EPYC).", "tighter PBEsol relaxations of the phases in our DFT code (96 atoms): 205 s on 8 vCPUs (AMD EPYC).", "PBEsol single points in our DFT code, with a search for lower electronic states (96 atoms): 130 s on 16 vCPUs (AMD EPYC).", "the phases, bands and saddle relaxed again in LDA, in our DFT code, with steps from PET-MAD (96 atoms): 1,490 s on 8 vCPUs (AMD EPYC).", "tighter LDA relaxations of the phases in our DFT code (96 atoms): 214 s on 8 vCPUs (Intel Xeon).", "LDA single points in our DFT code, with a search for lower electronic states (96 atoms): 140 s on 16 vCPUs (AMD EPYC).", "HSE06 single points in our DFT code, with a search for lower electronic states (96 atoms): 91 s on one H200.", "r²SCAN+rVV10 single points in our DFT code, with a search for lower electronic states and Berry phases (96 atoms): 998 s on 16 vCPUs (AMD EPYC).", "r²SCAN single points in our DFT code, with a search for lower electronic states and Berry phases (96 atoms): 1,064 s on 16 vCPUs (AMD EPYC).", "PBEsol single points in our DFT code, with a search for lower electronic states and Berry phases (96 atoms): 436 s on 16 vCPUs (AMD EPYC).", "LDA single points in our DFT code, with a search for lower electronic states and Berry phases (96 atoms): 394 s on 16 vCPUs (Intel Xeon).", "r²SCAN+rVV10 single points in our DFT code, with a search for lower electronic states, 2 runs (96 atoms): 193 to 261 s each on 16 vCPUs (AMD EPYC, Intel Xeon).", "HSE06 single points in our DFT code, with a search for lower electronic states (96 atoms): 108 s on one H100."]}